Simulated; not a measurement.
{"formula": "BaLaON", "space_group": "Pca2_1", "property": "spontaneous polarisation and its reversal", "method": {"name": "r²SCAN, by the Berry phase along a path from a relaxed non-polar structure, at 0 K", "program": "The DFT code, with our own scripts for that structure, the path, the branch and the barrier", "known_error": "In our tests on 22 ferroelectric phases, the polarisation at 0 K was typically 28% from the one measured at finite temperature and usually too high, by half or more in all five with barriers under 5 meV per atom. At worst it was 6.6 times the measured one in SrBi₂Ta₂O₉ and 3.5 times in Sn₂P₂S₆, or 1.9 and 2.3 times other published values, which we took up only after seeing those misses. No measurement tests the barrier or the field."}, "notes": ["The polarisation is the change from the reference, a non-polar structure halfway to the reversed crystal, on the one branch that the Berry phase follows over 6 points of a path from there to the crystal, which are interpolated and not relaxed. It is the charge that this route carries, and one that moves other atoms, or turns whole molecules, can give another size or the opposite sign.", "The reference was relaxed with its symmetry held, and is given with its own axes, origin and order of sites.", "The shifts of the crystal's sites run from the reference to the crystal, and are measured from the mean of the O atoms.", "The reference is the top of the path. Another route could be easier.", "The ideal field comes from the path's steepest slope of the energy against the polarisation, with the whole crystal turning over at once. Real crystals switch at far lower fields, by moving the walls between domains, if they don't break down first.", "Of three far references that were found, DFT was given only the two that a learned potential, PET-OMat, chose after relaxing each itself. No value here is the potential's.", "References were sought only in the crystal's primitive cell. An antipolar order that needs a larger cell wasn't tried, and could lie far lower, even below the crystal.", "The remaining notes are on the crystal's structure and ground state.", "The gap in r²SCAN is typically 20 to 30% too narrow, by our tests."], "caution": "Some of these results are doubtful; see the notes after them.", "structure": {"cell": {"a": 7.524, "b": 8.709, "c": 5.713}, "sites": [["Ba", "4a", 0.084, 0.1315, 0], ["La", "4a", 0.0858, 0.6177, -0.0078], ["O", "4a", 0.068, 0.1403, 0.5288], ["N", "4a", 0.095, 0.6073, 0.5669]], "relaxed_in": "r²SCAN", "starting_structure": "a calculated one from the Open Quantum Materials Database"}, "values": {"spontaneous_polarisation_μC_per_cm2": 33.1, "switching_barrier_upper_bound_meV_per_atom": 7.7, "polar_well_depth_upper_bound_meV_per_atom": 7.7, "ideal_switching_field_upper_bound_MV_per_cm": 2.5, "its_components_along_the_axes_μC_per_cm2": {"c": -33.1}, "quanta_between_branches_μC_per_cm2": {"c": 24.5}, "shifts_along_the_polarisation_Å": {"Ba": 0.16, "La": 0.21, "O": 0.0, "N": -0.22}, "reference_band_gap_eV": 1.18, "reference_energy_above_the_crystal_meV_per_atom": 7.7, "reference_structure": {"space_group": "Pbcm", "cell": {"a": 8.822, "b": 7.699, "c": 5.44}, "sites": [["Ba", "4d", 0.1301, 0.0871, 0.25], ["La", "4d", 0.3821, 0.5872, 0.25], ["O", "4d", 0.1421, 0.4341, 0.25], ["N", "4d", 0.3926, 0.9065, 0.25]]}}, "ground_state": {"method": "r²SCAN", "program": "dft", "energy_above_hull_meV_per_atom": 52, "magnetic_order": "none"}, "notes_on_the_results": {"notes": ["The path has a gap at every point that was calculated.", "The search went on to far references, which take a large shear, or a shift of over 1.2 Å for some atom or 0.56 Å as a root mean square. Their paths' values are printed only for comparison, since a real crystal may well not switch by so long a route.", "A far one, in space group Pmma, lies 26.7 meV per atom above the crystal. Its unrelaxed path's barrier is 73.3 meV per atom, and it carries 33.1 μC/cm².", "A far one, in space group Pmma, lies 118 meV per atom above the crystal. Its unrelaxed path's barrier is 118 meV per atom, and it carries 33.1 μC/cm²."]}, "run_times": {"this_property": ["r²SCAN relaxation, 3 runs (16 atoms, 24 k-points): from 17 s (7 steps) to 35 s (12 steps) on 4 vCPUs (AMD EPYC), summing to 82 s.", "r²SCAN relaxation, 2 runs (16 atoms, 2 steps): 7 s (54 k-points) and 11 s (60 k-points) on 16 vCPUs (AMD EPYC).", "r²SCAN single point, 3 runs (16 atoms): from 23 s (120 k-points) to 24 s (128 k-points) on 4 vCPUs (AMD EPYC), summing to 71 s.", "r²SCAN single point with band energies, 3 runs (16 atoms): from 16 s (24 k-points, bands at 55 k-points) to 23 s (72 k-points, bands at 102 k-points) on 16 vCPUs (AMD EPYC), summing to 60 s.", "r²SCAN single point with band energies, 3 runs (16 atoms): from 17 s (24 k-points, bands at 14 k-points) to 18 s (72 k-points, bands at 4 k-points) on 4 vCPUs (AMD EPYC), summing to 52 s.", "r²SCAN single point with Berry-phase polarisation, 23 runs (16 atoms, 175 k-points): 13 to 22 s each on 16 vCPUs (AMD EPYC), summing to 6.8 min.", "r²SCAN single point with Berry-phase polarisation, 2 runs (16 atoms, 175 k-points): 24 to 25 s each on 4 vCPUs (AMD EPYC).", "The learned potential PET-OMat, screening of polarisation-switching paths (16 atoms, 3 paths): 14 s on 4 vCPUs (AMD EPYC).", "Together these used 2.5 vCPU-hours."]}}